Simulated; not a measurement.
{"material": "amorphous SiO₂/largely crystalline HfO₂ with an oxide layer of 75% Ac and 25% Lu", "family": "dipole layers between amorphous silica and largely crystalline hafnia", "design": {"dopant": "Ac", "codopant": "Lu", "share": 25}, "added_cations_1e14_per_cm2": {"Ac": 5.44, "Lu": 1.81}, "method": "Learned potentials made this structure. NEP89 quenched the two films, and PET-MAD relaxed them, and then, with every mass set to 25 u, melted the middle of the stack at 5000 K, held it at 3200 K for 4.5 ps, cooled it to 1400 K in 9 ps and then to 100 K, and relaxed it. r²SCAN at 500 eV (PAW, Γ point, dipole correction) then relaxed it for up to 12 steps, towards 0.12 eV/Å. Atoms tagged 0 stayed where the potentials put them, and those tagged 2 moved as one body. The undoped stacks' and crystalline oxides' values were calculated beforehand in the DFT code, with the same PAW files. A threshold shift is the vacuum step of a blank, which is the same stack with a layer of HfO₂, less this stack's.", "check_against_measurements": "This method missed its check: for six elements, differences between mean shifts were 0.32 V off, where 0.25 was allowed and predicting no change gives 0.44. That supports a large change's direction, and not its size. The other quantities are unchecked. No measured shift was compared for Ac. No measured shift was compared for Lu.", "limits": "There is no silicon channel, gate metal or fixed charge, and the layer was put at the interface by hand. The potentials have no explicit long-range electrostatics. PET-MAD's energies favour large dipoles more than r²SCAN's do, so it probably exaggerates differences between layers. The slab's free faces can set its gap. The melt's height is fixed by an assumed volume for each oxide, which the added thickness mostly repeats.", "note": "This is one small glass. Its step scatters from glass to glass by 0.6 to 1.2 V, depending on the layer, so only the mean of many is a prediction. A state's shares are as the DFT code divides it among the atoms, and another division would give other shares.", "zero_of_the_shifts": "The blank only adds HfO₂ to HfO₂, which should shift nothing, yet its vacuum step lies 0.26 ± 0.05 V from that of the stack with no layer, for an unknown cause. So the zero of these shifts is unsure by about that much, and those from the blank were mostly more negative than the measured ones.", "threshold_shift_of_all_cells_V": {"mean": -0.499, "standard_error": 0.071, "cells": 128, "mean_from_the_stack_with_no_layer": -0.234}, "r2SCAN": {"vacuum_step_hafnia_less_silica_eV": 0.034, "slab_gap_eV": 3.79, "highest_filled_state_shares": {"Si": 0.0, "O": 0.95, "Hf": 0.05, "Ac": 0.0, "Lu": 0.0}, "lowest_empty_state_shares": {"Si": 0.33, "O": 0.65, "Hf": 0.0, "Ac": 0.01, "Lu": 0.01}, "threshold_shift_V": -1.438, "largest_force_left_eV_per_angstrom": 0.106, "dopants": {"Ac": {"effective_coordination_number": 6.16, "oxygen_bond_angstrom": 2.597, "share_of_its_oxygens_on_Si": 0.5, "share_of_its_oxygens_on_Hf": 0.61}, "Lu": {"effective_coordination_number": 5.32, "oxygen_bond_angstrom": 2.193, "share_of_its_oxygens_on_Si": 0.9, "share_of_its_oxygens_on_Hf": 0.3}}, "Si_O_Si_bridges": 39, "oxygens_on_one_Si": 17, "O_O_bonds": 0}, "structure_from_the_learned_potentials": {"cell_angstrom": [10.5, 10.5, 30.0], "elements": "Si O Si O O Si Si O Si O O O O Si O Si O O O O Si O Si O O Si Si Si O O O O Si O O Si O O O Si O O O Si O Si O O O O O O O Si Si O O O O O O O Si Si Si O Si O O Si O O O Hf O O O Hf Hf O Hf O O O O O O O O O O Hf O O O Hf O O O Hf O O O O O Hf O O O Hf O Hf O Hf Hf O Hf O O O O O Hf Hf O Hf Hf O O O Hf O Hf Hf O O Hf O O O Hf O Hf Hf O Ac O Ac O Ac Ac O O O Ac O Ac Lu O O O O O Lu", "tags": "00001100011011111111101000011110101011010100110101001100111000000000110012211121221212212221111111212211222122122122121112221111221221122122211111111111111111111111", "positions_angstrom": [[4.75, 7.036, 8.786], [2.42, 5.132, 6.04], [0.911, 1.338, 6.305], [9.968, 1.146, 5.536], [10.434, 2.372, 12.22], [7.326, 5.613, 9.457], [4.015, 5.354, 6.417], [6.361, 6.863, 8.996], [9.177, 10.267, 5.969], [10.159, 7.975, 9.866], [7.483, 1.357, 15.971], [8.077, 5.046, 8.138], [2.131, 1.362, 13.235], [6.765, 1.171, 11.695], [6.469, 4.554, 10.33], [1.902, 10.394, 12.542], [2.655, 4.429, 10.76], [8.92, 8.024, 12.22], [6.821, 1.207, 10.048], [2.101, 8.952, 9.365], [2.163, 4.851, 9.375], [4.184, 5.686, 8.026], [3.542, 9.478, 9.989], [8.884, 2.545, 8.25], [4.571, 6.675, 5.629], [6.017, 2.934, 6.392], [1.333, 4.062, 6.633], [9.93, 6.95, 16.164], [3.046, 10.043, 11.46], [1.83, 9.278, 13.673], [4.453, 0.24, 9.379], [9.097, 10.41, 7.609], [0.815, 2.3, 13.646], [2.568, 8.235, 5.648], [4.926, 5.052, 12.47], [8.727, 3.839, 7.277], [0.332, 10.318, 12.043], [8.304, 0.911, 12.211], [7.56, 3.459, 6.188], [9.589, 7.065, 11.095], [10.188, 4.301, 6.64], [7.303, 9.166, 15.15], [1.618, 2.688, 5.799], [0.97, 7.788, 9.001], [1.591, 6.297, 9.108], [9.798, 1.006, 11.622], [4.386, 8.223, 7.725], [10.315, 1.711, 14.783], [6.209, 0.022, 7.644], [9.738, 0.87, 10.036], [0.701, 8.116, 7.466], [10.209, 9.089, 5.448], [0.311, 6.328, 11.849], [6.267, 4.307, 11.974], [6.171, 10.5, 6.014], [0.667, 1.459, 7.904], [8.468, 6.145, 10.432], [3.681, 4.609, 14.873], [4.288, 7.926, 10.127], [5.818, 1.536, 5.553], [7.659, 10.104, 5.438], [1.819, 3.884, 8.155], [4.148, 8.184, 6.103], [5.887, 1.155, 8.754], [1.2, 8.951, 6.162], [4.926, 4.071, 6.0], [9.696, 1.158, 8.494], [5.078, 9.391, 5.513], [7.522, 4.937, 12.809], [5.235, 4.629, 15.275], [1.77, 10.483, 6.174], [5.759, 2.565, 7.963], [4.45, 7.993, 20.687], [4.439, 2.574, 24.137], [0.438, 9.578, 22.549], [6.801, 4.427, 20.77], [2.955, 10.211, 16.111], [5.599, 9.674, 20.255], [7.105, 7.824, 23.034], [3.196, 7.246, 16.913], [4.441, 6.073, 24.136], [3.296, 0.825, 24.559], [1.61, 0.798, 20.889], [5.738, 7.823, 24.507], [4.419, 9.245, 18.427], [0.441, 6.076, 22.549], [5.689, 9.577, 22.55], [1.666, 4.281, 20.898], [0.486, 4.324, 24.504], [8.215, 2.574, 22.746], [8.217, 6.075, 22.744], [0.558, 5.999, 20.446], [6.99, 7.927, 20.862], [8.009, 4.138, 16.961], [4.199, 3.603, 20.15], [5.709, 6.319, 20.455], [9.612, 9.85, 19.001], [5.122, 4.407, 16.924], [8.545, 4.325, 24.557], [8.413, 8.191, 19.204], [5.686, 2.576, 22.55], [3.297, 7.826, 24.558], [1.704, 6.239, 18.857], [1.901, 9.513, 18.789], [0.436, 2.574, 22.546], [9.69, 2.574, 24.133], [3.294, 4.325, 24.562], [4.673, 8.497, 14.754], [5.736, 4.324, 24.506], [9.693, 9.574, 24.137], [4.347, 0.955, 19.942], [9.69, 6.074, 24.134], [0.489, 0.826, 24.506], [7.991, 4.514, 18.929], [1.854, 4.325, 23.033], [2.967, 9.576, 22.747], [3.306, 0.424, 17.926], [5.689, 6.074, 22.549], [8.907, 7.601, 17.275], [9.851, 7.698, 20.47], [1.789, 7.859, 20.865], [8.547, 0.827, 24.561], [4.441, 9.575, 24.136], [7.104, 0.825, 23.035], [7.18, 6.348, 18.898], [0.604, 9.558, 20.336], [2.754, 8.329, 15.299], [7.002, 2.678, 18.866], [2.964, 2.576, 22.748], [2.968, 6.074, 22.747], [5.778, 2.464, 20.464], [5.737, 0.826, 24.508], [1.853, 0.824, 23.032], [3.067, 7.761, 19.147], [6.786, 0.737, 20.936], [8.216, 9.575, 22.753], [1.855, 7.825, 23.032], [6.878, 9.338, 18.668], [8.546, 7.822, 24.56], [0.488, 7.826, 24.505], [7.103, 4.325, 23.032], [9.748, 4.808, 19.572], [6.38, 2.701, 16.931], [2.521, 2.564, 20.291], [2.138, 6.761, 14.045], [8.825, 4.085, 14.664], [6.138, 3.321, 14.89], [6.813, 7.537, 13.34], [6.257, 2.657, 12.139], [5.404, 0.329, 14.754], [2.433, 4.78, 17.091], [4.859, 1.412, 17.026], [2.295, 2.249, 18.351], [5.931, 0.024, 12.432], [9.169, 10.319, 16.246], [0.171, 5.561, 16.461], [5.786, 7.513, 16.991], [2.756, 5.055, 12.971], [6.098, 5.994, 15.078], [0.394, 8.237, 15.721], [1.198, 3.827, 13.94], [9.126, 6.665, 14.725], [4.518, 6.277, 18.883], [0.277, 7.688, 13.5]]}, "structure_after_r2SCAN": {"cell_angstrom": [10.5, 10.5, 30.0], "elements": "Si O Si O O Si Si O Si O O O O Si O Si O O O O Si O Si O O Si Si Si O O O O Si O O Si O O O Si O O O Si O Si O O O O O O O Si Si O O O O O O O Si Si Si O Si O O Si O O O Hf O O O Hf Hf O Hf O O O O O O O O O O Hf O O O Hf O O O Hf O O O O O Hf O O O Hf O Hf O Hf Hf O Hf O O O O O Hf Hf O Hf Hf O O O Hf O Hf Hf O O Hf O O O Hf O Hf Hf O Ac O Ac O Ac Ac O O O Ac O Ac Lu O O O O O Lu", "tags": "00001100011011111111101000011110101011010100110101001100111000000000110012211121221212212221111111212211222122122122121112221111221221122122211111111111111111111111", "positions_angstrom": [[4.75, 7.036, 8.786], [2.42, 5.132, 6.04], [0.911, 1.338, 6.305], [9.968, 1.146, 5.536], [10.615, 2.243, 12.304], [7.337, 5.623, 9.456], [4.015, 5.354, 6.417], [6.361, 6.863, 8.996], [9.177, 10.267, 5.969], [10.139, 7.962, 9.835], [7.792, 0.963, 16.031], [8.077, 5.046, 8.138], [2.288, 1.096, 13.3], [6.838, 1.09, 11.655], [6.578, 4.452, 10.254], [1.968, 10.165, 12.585], [2.785, 4.405, 10.714], [9.118, 7.927, 12.354], [6.879, 1.133, 9.998], [2.106, 8.948, 9.343], [2.157, 4.849, 9.391], [4.184, 5.686, 8.026], [3.556, 9.444, 9.986], [8.884, 2.545, 8.25], [4.571, 6.675, 5.629], [6.017, 2.934, 6.392], [1.333, 4.062, 6.633], [10.221, 6.55, 16.212], [3.116, 9.896, 11.485], [1.894, 8.99, 13.663], [4.445, 0.23, 9.373], [9.097, 10.41, 7.609], [1.042, 2.095, 13.706], [2.568, 8.235, 5.648], [5.202, 5.075, 12.401], [8.727, 3.839, 7.277], [0.43, 10.215, 12.001], [8.398, 0.945, 12.165], [7.56, 3.459, 6.188], [9.634, 7.051, 11.096], [10.188, 4.301, 6.64], [7.468, 8.734, 15.326], [1.618, 2.688, 5.799], [0.97, 7.788, 9.001], [1.6, 6.291, 9.075], [9.921, 0.939, 11.635], [4.386, 8.223, 7.725], [10.554, 1.545, 14.858], [6.209, 0.022, 7.644], [9.822, 0.887, 10.035], [0.701, 8.116, 7.466], [10.209, 9.089, 5.448], [0.372, 6.196, 11.665], [6.444, 4.168, 11.895], [6.171, 10.5, 6.014], [0.667, 1.459, 7.904], [8.363, 6.269, 10.492], [4.055, 4.233, 14.811], [4.267, 7.887, 10.108], [5.818, 1.536, 5.553], [7.659, 10.104, 5.438], [1.819, 3.884, 8.155], [4.148, 8.184, 6.103], [5.887, 1.155, 8.754], [1.2, 8.951, 6.162], [4.926, 4.071, 6.0], [9.696, 1.158, 8.494], [5.078, 9.391, 5.513], [7.752, 4.657, 12.714], [5.572, 4.216, 15.331], [1.77, 10.483, 6.174], [5.759, 2.565, 7.963], [4.802, 7.6, 20.703], [4.792, 2.174, 24.168], [0.792, 9.178, 22.579], [7.155, 4.023, 20.818], [3.265, 9.849, 16.111], [5.94, 9.289, 20.274], [7.458, 7.424, 23.065], [3.505, 6.923, 16.883], [4.794, 5.673, 24.166], [3.649, 0.425, 24.589], [1.968, 0.392, 20.926], [6.091, 7.423, 24.537], [4.757, 8.879, 18.465], [0.794, 5.676, 22.579], [6.042, 9.177, 22.581], [2.019, 3.882, 20.931], [0.839, 3.924, 24.534], [8.568, 2.174, 22.776], [8.57, 5.675, 22.774], [0.92, 5.589, 20.462], [7.333, 7.518, 20.905], [8.288, 3.751, 17.027], [4.554, 3.222, 20.238], [6.014, 5.907, 20.463], [9.934, 9.44, 19.071], [5.384, 3.953, 16.949], [8.898, 3.924, 24.587], [8.737, 7.757, 19.287], [6.039, 2.176, 22.58], [3.65, 7.425, 24.588], [2.034, 5.859, 18.867], [2.231, 9.122, 18.812], [0.789, 2.173, 22.576], [10.044, 2.173, 24.164], [3.648, 3.925, 24.592], [4.87, 8.095, 14.621], [6.09, 3.923, 24.537], [10.046, 9.173, 24.167], [4.684, 0.572, 19.991], [10.043, 5.673, 24.164], [0.842, 0.425, 24.536], [8.317, 4.115, 18.979], [2.207, 3.925, 23.063], [3.32, 9.175, 22.777], [3.63, 0.032, 17.939], [6.042, 5.674, 22.58], [9.213, 7.216, 17.331], [10.218, 7.291, 20.501], [2.155, 7.462, 20.894], [8.9, 0.426, 24.592], [4.794, 9.175, 24.166], [7.457, 0.424, 23.066], [7.496, 5.942, 18.94], [0.953, 9.153, 20.367], [2.999, 7.986, 15.273], [7.334, 2.268, 18.911], [3.317, 2.175, 22.778], [3.321, 5.673, 22.777], [6.126, 2.066, 20.506], [6.09, 0.426, 24.538], [2.206, 0.424, 23.062], [3.404, 7.369, 19.153], [7.133, 0.333, 20.973], [8.569, 9.175, 22.783], [2.209, 7.424, 23.063], [7.244, 8.954, 18.712], [8.9, 7.422, 24.591], [0.841, 7.426, 24.535], [7.456, 3.924, 23.063], [10.074, 4.433, 19.616], [6.707, 2.292, 16.987], [2.884, 2.158, 20.323], [2.393, 6.451, 13.975], [9.015, 3.737, 14.691], [6.473, 2.917, 14.917], [6.962, 7.112, 13.347], [6.226, 2.554, 12.037], [5.689, -0.05, 14.783], [2.741, 4.416, 17.051], [5.186, 0.995, 17.079], [2.635, 1.855, 18.392], [6.056, -0.082, 12.384], [9.406, 9.86, 16.43], [0.44, 5.162, 16.529], [6.134, 7.206, 16.987], [3.081, 4.778, 12.978], [6.46, 5.563, 15.151], [0.698, 7.824, 15.772], [1.52, 3.597, 13.968], [9.418, 6.282, 14.772], [4.818, 5.867, 18.905], [0.459, 7.298, 13.521]]}, "run_times": ["melt and quench of 2 cells with the learned potential PET-MAD, 64 runs (164 atoms): 3,224 to 7,169 s each on 4 vCPUs (AMD EPYC, Intel Xeon).", "r²SCAN relaxation, 128 runs (164 atoms): 343 to 2,541 s each on 16 vCPUs (AMD EPYC, Intel Xeon).", "HSE06 single point, 4 runs (164 atoms): 760 to 2,092 s each on 16 vCPUs (AMD EPYC, Intel Xeon)."]}